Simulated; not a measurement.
{"formula": "AuSbBr4", "space_group": "C2/c", "property": "relaxed structure and formation energy", "method": {"name": "r²SCAN+rVV10", "program": "our DFT code", "known_error": "On layered crystals in our tests, it missed measured formation enthalpies by 0.08 eV per atom and volumes by 1.9% on average. Its competing phases and elements may have used any of our builds. Put on one zero, their energies agreed within 0.13 meV per atom in nine of ten, but about one magnetic run in fifty ended in another state."}, "notes": ["A learned potential took the relaxation's first steps, and DFT finished it. No distortion of lower symmetry was looked for, except any that an order of spins or orbitals brings, so the crystal may be unstable against one.", "The values with spin–orbit coupling rest on a further run, with no atom moved. All the others leave it out. In our tests on six compounds, our DFT code and VASP differed by 0.01 eV per atom on average in the coupling's effect on the formation energy.", "The hull is built from a list of measured and predicted phases of these elements, in the same method. Most of those were relaxed by a learned potential and then loosely by DFT, which in a few left the potential's cell as it was.", "In our tests the cohesive energies of 22 transition metals missed by 0.4 eV per atom on average, and a compound carries its elements' errors in proportion.", "A label such as Br1 counts that element's sites, in the structure's order.", "The formation energy is relative to fcc Au, rhombohedral Sb and solid Br₂.", "Our list of phases has no other structure of this formula, so none was compared.", "In our tests on compounds of Rh, Ir, Pd, Pt or Au with oxygen or a halogen, the gap in r²SCAN+rVV10 was typically 30 to 50% narrower than HSE06's, which may itself be too wide.", "With spin–orbit coupling a gap in r²SCAN+rVV10 is usually too narrow, so it needn't be nearer the real one than the gap without."], "structure": {"cell": {"a": 6.436, "b": 19.684, "c": 6.893, "beta": 92.14}, "sites": [["Au", "4e", 0, 0.1577, 0.25], ["Sb", "4e", 0, 0.5552, 0.25], ["Br", "8f", 0.2156, 0.3418, 0.9662], ["Br", "8f", 0.2527, 0.4538, 0.4255]], "relaxed_in": "r²SCAN+rVV10", "before_relaxation": {"source": "a calculated one from the Alexandria database", "space_group": "C2/c", "cell": {"a": 7.224, "b": 20.155, "c": 7.209, "beta": 91.64}, "sites": [["Au", "4e", 0, 0.1503, 0.25], ["Sb", "4e", 0, 0.5517, 0.25], ["Br", "8f", 0.2183, 0.346, 0.9252], ["Br", "8f", 0.2223, 0.4521, 0.4322]]}}, "values": {"formation_energy_eV_per_atom": -0.386, "energy_above_hull_meV_per_atom": 94, "cohesive_energy_eV_per_atom": 2.48, "band_gap_eV": 2.36, "gap_is_direct": false, "least_direct_gap_eV": 2.5, "density_g_per_cm3": 4.86, "volume_Å3_per_atom": 36.36, "magnetic_order": "none", "formation_energy_with_spin_orbit_eV_per_atom": -0.366, "band_gap_with_spin_orbit_eV": 2.18, "least_direct_gap_with_spin_orbit_eV": 2.28, "dimensions_of_bonding": 2, "is_polar": false, "nearest_neighbours_Å": {"Au–Br": 2.4, "Sb–Br": 2.82}, "neighbours": {"Au": "2 Br at 2.40 Å (180° apart) [2 more Br at 3.48 Å]", "Sb": "6 Br (4 at 2.82 and 2 at 2.85 Å) [SbBr₆ octahedron, angles 85 to 100°]", "Br1": "1 Au at 2.40 Å and 1 Sb at 2.85 Å (Au–Br–Sb 92°)", "Br2": "2 Sb at 2.82 Å (93° apart)"}, "shortest_distances_of_other_pairs_Å": {"Au–Sb": 3.8}, "lowest_mixture_of_other_formulas": [{"formula": "SbBr3", "space_group": "Pnma", "share_of_atoms": 0.667, "formation_energy_eV_per_atom": -0.663, "structure_is_from": "the Materials Project"}, {"formula": "AuBr3", "space_group": "P2_1/c", "share_of_atoms": 0.222, "formation_energy_eV_per_atom": -0.172, "structure_is_from": "the Materials Project"}, {"formula": "Au", "share_of_atoms": 0.111}], "energy_above_that_mixture_meV_per_atom": 94}, "notes_on_the_results": {"notes": ["Through its 6 Br, Sb shares edges with 2 Sb. That count leaves out Au.", "The strongest bonds, judged by their lengths, form layers, and the shortest contact between those is Br–Br at 3.67 Å.", "No moments survive from a start with parallel spins.", "The band gap is indirect, from a point near k = (0.31, 0, −0.28) to the zone-boundary point k = (0, 1, 0). The least direct gap lies at a point near k = (0.25, 0, −0.18). Here k is in the reciprocal axes of the conventional cell."]}, "run_times": {"relaxation_and_ground_state": ["The learned potential PET-MAD, first guess at the structure, which DFT may not use (12 atoms): 7 s on 4 vCPUs (AMD EPYC).", "Our DFT code, r²SCAN+rVV10 single point, 2 runs (12 atoms): 11 s (12 k-points) and 15 s (24 k-points, spin-polarised) on 4 vCPUs (Intel Xeon).", "Our DFT code, r²SCAN+rVV10 relaxation, 3 runs (12 atoms): from 6 s (24 k-points, 2 steps) to 11 s (24 k-points, 10 steps) on 16 vCPUs (Intel Xeon), summing to 26 s.", "Our DFT code, r²SCAN+rVV10 single point with band energies, 2 runs (12 atoms, 24 k-points): 14 s (bands at 82 k-points) and 14 s (bands at 36 k-points) on 16 vCPUs (Intel Xeon).", "Our DFT code, r²SCAN+rVV10 single point with band energies (12 atoms, 24 k-points, bands at 15 k-points): 13 s on 4 vCPUs (Intel Xeon).", "Our DFT code, r²SCAN+rVV10+SOC single point with band energies, 2 runs (12 atoms, 12 k-points): 10 s (bands at 14 k-points) and 18 s (with a search for the band edges over many further k-points) on 16 vCPUs (Intel Xeon).", "Together these used 25 vCPU-minutes."]}}